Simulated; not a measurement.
{"formula": "Sr4ZnIn2", "space_group": "R-3m", "property": "orbital make-up of the electronic states", "method": {"name": "r²SCAN, with Löwdin's projections of the states", "program": "our DFT code", "known_error": "In our tests on 61 crystals, our DFT code and VASP agreed within 0.05 eV on a centre and 1 point on a share nine times in ten, but another choice of orbitals often changes a share by 10 to 60% of itself, and typically moves a centre by 0.1 eV, or by 0.3 for an early metal's d and 0.7 for a metal's p."}, "notes": ["Our DFT code projects the states on free atoms' orbitals, made orthogonal by Löwdin's method, and our own script averages over energy, so counts and shares are approximate.", "A shell's centre is the mean energy of the middle 80% of its filled states, over all its element's atoms, and its marks are the means around their 10% and 90% points. Its count includes its share of the bonds, so a formally empty shell has one too.", "In our tests against measurement (in arXiv:1505.05245 and arXiv:2007.11150), r²SCAN put the d states of Zn and Cd 1.6 to 3.2 eV too high.", "Energies are from the Fermi level, and states are counted down to −17 eV. A shell may have gaps between its marks, so its centre is a mean and needn't be a level. Weight in a distant band can pull a mark far out, and the centre too.", "Densities of states are of both spins, and are converged to about 5%, except beside narrow peaks and in dips. Those at the Fermi level are averaged over about 0.1 eV, so beside a steep edge they take in its tail.", "The rest of the states lies in shells that aren't named, such as most elements' outer s, or in no orbital, as between the atoms. Most metals' empty p shells aren't projected on, so their neighbours' counts and shares take in part of that weight.", "The empty d shell of Sr is projected on for the shares, and not for the counts.", "The d shell of Sr is wide enough to take in part of the neighbours' states, so its weight at the Fermi level can be too high.", "These states are calculated without spin–orbit coupling, which would split In 5p."], "caution": "The crystal's structure or ground state is in some doubt; see the notes after the results.", "structure": {"cell": {"a": 5.685, "c": 27.97}, "sites": [["Sr", "6c", 0, 0, 0.1229], ["Sr", "6c", 0, 0, 0.3729], ["Zn", "3a", 0, 0, 0], ["In", "6c", 0, 0, 0.25]], "relaxed_in": "r²SCAN", "starting_structure": "a calculated one from the Alexandria database"}, "values": {"filled_shells": {"Zn 3d": {"electrons_per_atom": 10.0, "centre_eV": -7.09, "lower_mark_eV": -7.1, "upper_mark_eV": -7.0}, "In 5s": {"electrons_per_atom": 1.7, "centre_eV": -5.08, "lower_mark_eV": -5.7, "upper_mark_eV": -3.5}, "In 5p": {"electrons_per_atom": 3.5, "centre_eV": -0.84, "lower_mark_eV": -2.1, "upper_mark_eV": -0.2}}, "states_at_the_fermi_level_per_eV_per_atom": 0.79, "mean_states_per_eV_per_atom_in_ranges_from_the_fermi_level": {"−1.5 to 0 eV": 0.78, "−0.3 to 0 eV": 0.72, "0 to 0.3 eV": 0.67, "0 to 1.5 eV": 0.56}, "shares_at_the_fermi_level_percent": {"In 5p": 52, "Sr 4d": 38, "the rest": 9}, "states_at_the_fermi_level_per_eV_per_atom_of_its_element": {"Sr 4d": 0.52, "Zn 3d": 0.007, "In 5s": 0.013, "In 5p": 1.44}}, "ground_state": {"method": "r²SCAN", "program": "our DFT code", "energy_above_hull_meV_per_atom": 65, "magnetic_order": "ferromagnetic", "kind_of_order_is_decided_in_this_method": false}, "notes_on_the_results": {"notes": ["Within 1.5 eV of the Fermi level the density of states, per eV and atom and averaged over about 0.1 eV, is highest (1.10) at −0.40 eV. It stays above half of that from −1.28 to +0.18 eV. Within 1.5 eV of the Fermi level it is lowest (0.35) at +0.90 eV.", "The remaining notes are on the crystal's structure and ground state.", "The magnetic order is undecided, since the lowest states are too close to rank with confidence. DFT often gives a metal weak moments that the real one lacks, so this one's may not be real."]}, "run_times": {"this_property": ["Our DFT code, r²SCAN single point with density of states, 4 runs (7 atoms, 14×14×14 k-mesh for the density of states, spin-polarised): from 87 s (8×8×8 k-mesh) to 2.1 min (11×11×11 k-mesh) on 16 vCPUs (AMD EPYC), summing to 7.2 min.", "Of these, the runs added for the analysis of the shells (methods run: r²SCAN) used 57 vCPU-minutes.", "Of these, the runs added for the analysis of the Fermi level (methods run: r²SCAN) used 57 vCPU-minutes.", "A calculation may also rest on runs that weren't added for it."]}}